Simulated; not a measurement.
{"formula": "Si5O(PO4)6", "space_group": "R-3", "property": "thermal expansion", "method": {"name": "the quasi-harmonic approximation to first order (Grüneisen's relation), by finite displacements in r²SCAN", "program": "The DFT code for the forces and stresses, with our own scripts for the phonons and their sums", "known_error": "In our test of r²SCAN on 31 insulators without moments, mostly simple and all bonded in three dimensions, the mean coefficient near 300 K was typically 9% from the measured one, and nine in ten were within 20%, while the seven whose axes were compared, all uniaxial, were typically 1 × 10⁻⁶/K off along an axis and 4 at worst, which a crystal that expands more may exceed."}, "notes": ["The phonons are frozen waves at one special wavevector, in a supercell of 72 atoms, with the crystal pulled and pushed by up to 0.8%.", "The modes and the stiffness are kept as at 0 K, so above 300 K a real crystal's coefficient usually rises further than these do.", "The full quasi-harmonic approximation, which lets the crystal soften as it swells and here, as a simplification, takes each frequency as a straight line in the strain, tends to overshoot in insulators.", "The listed modes are at the volume of 0 K, and their Grüneisen parameters are for pressure from all sides. A single mode's is less sure than a group's, above all at a low frequency.", "Left out are defects, melting and other changes of phase, and any anharmonicity beyond the modes' shift with strain.", "A mean coefficient is over the directions, and at one temperature unless a range is named. The bulk moduli are Reuss's bound. Those at 0 and 300 K are the static lattice's at those temperatures' volumes, so they have only the softening that comes from swelling. The modes are grouped by frequency, and their Grüneisen parameters are weighted by heat capacity. Those, the thermal pressures and any compliances are at the volume of 0 K with zero-point motion, and the mean coefficient is the thermal pressure over three times the modulus there.", "Wavevectors q are in the reciprocal axes of the conventional cell.", "The remaining notes are on the crystal's structure and ground state.", "The gap in r²SCAN is typically 20 to 30% too narrow, by our tests."], "values": {"mean_linear_expansion_at_300_K_1e-6_per_K": 4.0, "expansion_by_axis_at_300_K_1e-6_per_K": {"a": 6.8, "b": 6.8, "c": -1.7}, "thermal_pressure_by_axis_at_300_K_MPa_per_K": {"a": 1.1, "b": 1.1, "c": 0.46}, "compliances_at_0_K_per_TPa": {"S11 + S12": 6.76, "S13": -1.91, "S33": 5.73}, "mean_linear_expansion_by_temperature_1e-6_per_K": {"100 K": 1.0, "200 K": 2.7, "300 K": 4.0, "400 K": 4.8, "500 K": 5.4, "700 K": 6.0, "1000 K": 6.4, "1300 K": 6.6}, "mean_linear_expansion_from_300_to_1000_K_1e-6_per_K": 5.6, "fully_quasi_harmonic_expansion_at_300_K_1e-6_per_K": 4.0, "mean_gruneisen_parameter_at_300_K": 0.52, "mean_frequency_by_third_of_the_modes_cm-1": {"lowest": 236, "middle": 499, "highest": 1017}, "gruneisen_parameter_by_third_of_the_modes": {"lowest": 0.5, "middle": 0.6, "highest": 0.6}, "part_of_mean_expansion_by_third_of_the_modes_1e-6_per_K": {"lowest": 1.9, "middle": 1.6, "highest": 0.5}, "thermal_pressure_at_300_K_MPa_per_K": 1.0, "zero_point_swelling_percent_of_volume": 0.86, "volume_at_300_K_Å3_per_atom": 12.13, "density_at_300_K_g_per_cm3": 2.76, "static_bulk_modulus_GPa": 86, "bulk_modulus_at_0_K_GPa": 86, "bulk_modulus_at_300_K_GPa": 86, "heat_capacity_at_constant_pressure_at_300_K_J_per_K_mol_atoms": 14.4, "specific_heat_at_300_K_J_per_g_K": 0.716, "calculated_wavevectors": [{"at": "q = (1/2, 0, 1/2)", "modes_as_cm-1_and_gruneisen_parameter": [[81, -0.4], [93, -0.8], [109, -0.1], [116, 0.0], [130, 0.3], [132, 1.0], [149, 0.3], [151, 1.5], [162, 0.9], [164, 0.0], [166, 0.5], [179, 0.48], [185, 1.13], [193, 0.68], [202, 0.42], [214, 0.65], [230, 0.67], [231, 0.69], [238, 0.95], [246, 0.52], [254, 0.14], [258, 0.35], [261, 0.58], [276, 0.71], [291, 0.78], [309, 0.72], [311, 0.73], [324, 0.52], [326, 0.26], [332, 0.52], [341, 0.22], [358, 0.79], [365, 0.24], [369, 0.43], [371, 0.59], [375, 0.61], [385, 0.29], [393, 0.49], [395, 0.71], [397, 0.36], [397, 0.51], [401, 0.56], [406, 0.48], [409, 0.42], [427, 0.41], [435, 0.31], [435, 0.39], [439, 0.44], [447, 0.76], [448, 0.6], [455, 0.41], [457, 0.64], [464, 0.57], [470, 1.0], [491, 0.55], [506, 0.52], [508, 0.55], [516, 0.73], [519, 0.5], [539, 0.78], [540, 0.68], [550, 0.75], [561, 0.46], [576, 0.51], [600, 0.35], [600, 0.5], [603, 0.44], [617, 0.74], [625, 0.88], [635, 0.93], [648, 0.9], [655, 0.6], [671, 0.59], [683, 0.69], [694, 0.75], [699, 0.76], [724, 0.79], [725, 0.73], [780, 0.62], [782, 0.6], [788, 0.65], [797, 0.6], [810, 0.48], [1018, 0.41], [1018, 0.41], [1029, 0.45], [1050, 0.35], [1056, 0.33], [1066, 0.23], [1081, 0.41], [1095, 0.3], [1099, 0.21], [1107, 0.28], [1120, 0.24], [1124, 0.42], [1144, 0.5], [1145, 0.65], [1151, 0.25], [1151, 0.45], [1156, 0.6], [1169, 0.6], [1173, 0.62], [1181, 0.56], [1211, 0.54], [1244, 0.08], [1284, 0.47], [1296, 0.46], [1306, 0.44]]}]}, "structure": {"cell": {"a": 7.868, "c": 24.196}, "sites": [["Si", "3a", 0, 0, 0], ["Si", "6c", 0, 0, 0.1799], ["Si", "6c", 0, 0, 0.4342], ["P", "18f", 0.0191, 0.2856, 0.9075], ["O", "3b", 0, 0, 0.5], ["O", "18f", 0.0206, 0.8188, 0.4101], ["O", "18f", 0.0647, 0.2092, 0.9593], ["O", "18f", 0.0804, 0.8742, 0.7783], ["O", "18f", 0.0828, 0.87, 0.1374]], "relaxed_in": "r²SCAN", "starting_structure": "a calculated one from the Materials Project"}, "ground_state": {"method": "r²SCAN", "program": "dft", "energy_above_hull_meV_per_atom": 0, "magnetic_order": "none"}, "notes_on_the_results": {"notes": ["As a check, another set that samples the zone more coarsely (one special wavevector, in a supercell of 72 atoms) gives a mean coefficient of 3.9 × 10⁻⁶/K and a mean Grüneisen parameter of 0.51, both at 300 K. Along an axis the two sets' coefficients differ by up to 0.7 × 10⁻⁶/K. Both sets were chosen by the learned potentials PET-OMAD and PET-MAD, which give 4.3 and 4.0 × 10⁻⁶/K for the mean coefficient at 300 K, on structures that the potentials relaxed and DFT didn't.", "In the coarser set of wavevectors, the Grüneisen parameters of the groups of modes differ by up to 0.03, and their mean frequencies by up to 1%.", "Modes with a negative Grüneisen parameter cancel 4% of what the rest adds to the mean coefficient. In the coarser set that share is 4%.", "In DFT the crystal has no imaginary mode at the wavevectors that were calculated for these numbers, near the volume that zero-point motion gives it. It is stable throughout the zone in the learned potentials PET-OMAD, PET-MAD and PET-OMat, on structures that the potentials relaxed and DFT didn't.", "A separate calculation of its harmonic spectrum, by frozen waves, found no imaginary mode at its own wavevectors."]}, "run_times": {"this_property": ["The learned potential PET-OMAD, relaxation, and quasi-harmonic phonons in supercells (36-atom unit cell): 4.8 min on 16 vCPUs (AMD EPYC).", "The learned potential PET-MAD, relaxation, and quasi-harmonic phonons in supercells (36-atom unit cell): 4.2 min on 16 vCPUs (AMD EPYC).", "The learned potential PET-OMat, relaxation, and quasi-harmonic phonons in supercells (36-atom unit cell): 4.7 min on 16 vCPUs (AMD EPYC).", "r²SCAN single point, 332 runs: from 6 s (36 atoms, 4×4×4 k-mesh) to 38 s (72 atoms, 18 k-points) on 16 vCPUs (AMD EPYC), summing to 1.7 h.", "Together these used 31 vCPU-hours."]}}